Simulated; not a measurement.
{"material": "monolayer SnSe₂ on W(111)", "family": "contacts to monolayer semiconductors", "design": {"channel": "SnSe2", "contact": "W", "face": "(111)"}, "system": "monolayer SnSe₂ on W(111)", "channel": "SnSe₂", "contact": "W", "contact_structure": "bcc", "contact_face": "(111)", "method": "One unstrained sheet on a slab of the contact, relaxed in r²SCAN+rVV10 by our DFT code, with 0.1 eV of Gaussian smearing, from a structure that the learned potential PET-MAD had chosen and relaxed. The free sheet's HSE06 band edges, with spin–orbit shifts from r²SCAN in VASP, are placed by the electrostatic potential at the sheet's innermost atoms. The values are the cells' weighted mean.", "check_against_measurements": {"summary": "Against published spectra of 18 monolayers on clean conductors (such as those of Bruix et al.), hole barriers were 0.20 eV off (root mean square, and 0.64 at worst), and the change from one channel to another 0.13 eV off, while three monolayer transistors' electron barriers (Xing et al. and Liu et al.) were 0.16 to 0.63 eV under the calculated ones. The change from one contact to another is much less sure: in those spectra it was 0.23 eV off, no better than predicting no change (0.20), and in devices, mostly of thicker flakes that were calculated as one sheet, it was 0.34 eV off against 0.42, a gain that rests on one laboratory's series, with only 5 of 14 large calculated changes measured at half their size or more. One more measured contact gave no result, as its relaxation didn't settle. A later comparison, with one spectrum each of MoSSe, WSSe, PtTe₂, phosphorene, arsenene and PbI₂ (such as that of Sakano et al.), was worse: their hole barriers were 0.38 eV off (0.73 for phosphorene), and a change of channel 0.41 eV, against 0.73 for predicting none. Beyond those, only the dichalcogenides of Mo and W, PtSe₂, InSe and GaSe were compared. The other properties, the metallic compounds and most of the other contacts weren't.", "properties": {"electron barrier": {"bar": "missed, with an error of 0.23 eV in a change of contact in spectra, against 0.20 for predicting no change, though it met the bar in devices and, over all the spectra, for a change of channel", "least_change_taken_as_resolved": "0.45 eV"}, "hole barrier": {"bar": "missed, with an error of 0.23 eV in a change of contact in spectra, against 0.20 for predicting no change, though it met the bar in devices and, over all the spectra, for a change of channel", "least_change_taken_as_resolved": "0.45 eV"}}, "failed": {"a barrier's change between two contacts, against spectra": "an error in a change of 0.23 eV, against a bar of 0.40 and 0.20 for predicting no change, though it beat that against devices"}}, "limits": "This is an ideal, clean and static contact to an undoped sheet, unlike a metal that is evaporated straight onto one. The free sheet's edges are moved rigidly, which leaves out the contact's screening of the gap and the mixing of their states. Barriers read from transistors can be far lower. Only pure Fe, Co and Ni have spin, and no charge density wave is looked for, though a contact's free top layer can relax into one. The sheet can shift one thin slab's work function by up to about 0.3 eV.", "caution": "Some of these results are doubtful; see the notes after them.", "definitions": "The electron barrier is the sheet's conduction edge less the Fermi level, and the hole barrier the Fermi level less its valence edge. The spacing is between the two facing planes of atoms. The work of separation parts the two without letting either relax.", "free_sheet": {"structure": "1T", "lattice_A": [3.816, 3.816], "ionisation_energy_eV": 6.482, "electron_affinity_eV": 5.047}, "values": {"electron_barrier_eV": 0.695, "hole_barrier_eV": 0.74, "work_function_of_slab_underside_eV": 4.215, "vacuum_level_change_on_adding_sheet_eV": 1.548, "rigid_work_of_separation_J_per_m2": 5.992, "spacing_between_outer_planes_A": 1.552}, "cells": [{"contact_thickness": "9 planes", "contact_strains": [-0.0143, -0.0143], "area_A2": 50.45, "weight": 0.5, "values": {"electron_barrier_eV": 0.64, "hole_barrier_eV": 0.795, "work_function_of_slab_underside_eV": 4.196, "vacuum_level_change_on_adding_sheet_eV": 1.508, "rigid_work_of_separation_J_per_m2": 5.961, "spacing_between_outer_planes_A": 1.611}, "largest_force_eV_per_A": 0.026, "structure_from_learned_potential": {"cell_A": [[7.632, 0.0, 0.0], [-3.816, 6.61, 0.0], [0.0, 0.0, 27.313]], "symbols": ["Sn", "Se", "Se", "Sn", "Se", "Se", "Sn", "Se", "Se", "Sn", "Se", "Se", "W", "W", "W", "W", "W", "W", "W", "W", "W", "W", "W", "W", "W", "W", "W", "W", "W", "W", "W", "W", "W", "W", "W", "W", "W", "W", "W"], "positions_A": [[1.784, 5.398, 18.51], [1.915, 7.68, 19.924], [3.808, 6.542, 16.438], [-0.008, 8.766, 18.372], [-0.028, 10.97, 19.938], [2.045, 9.686, 15.524], [5.822, 5.381, 18.511], [5.724, 7.641, 19.93], [7.369, 6.599, 15.522], [3.823, 8.888, 18.496], [3.809, 10.96, 20.313], [5.839, 10.12, 15.513], [-0.002, -0.002, 14.102], [3.819, 2.202, 14.117], [-0.002, 4.408, 14.131], [2.558, 4.43, 13.198], [2.52, -0.001, 13.197], [-1.259, 2.182, 13.198], [1.272, 2.203, 12.344], [-2.544, 4.407, 12.344], [5.088, 0.0, 12.344], [7.632, 0.0, 11.398], [3.816, 2.203, 11.398], [0.0, 4.407, 11.398], [2.544, 4.407, 10.456], [2.544, 0.0, 10.456], [-1.272, 2.203, 10.456], [1.272, 2.203, 9.536], [-2.544, 4.407, 9.536], [5.088, 0.0, 9.536], [7.632, 0.0, 8.567], [3.816, 2.203, 8.567], [0.0, 4.407, 8.567], [2.544, 4.407, 7.745], [2.544, 0.0, 7.745], [6.36, 2.203, 7.745], [1.272, 2.203, 7.0], [-2.544, 4.407, 7.0], [5.088, 0.0, 7.0]]}, "structure_after_dft": {"cell_A": [[7.632, 0.0, 0.0], [-3.816, 6.61, 0.0], [0.0, 0.0, 27.313]], "symbols": ["Sn", "Se", "Se", "Sn", "Se", "Se", "Sn", "Se", "Se", "Sn", "Se", "Se", "W", "W", "W", "W", "W", "W", "W", "W", "W", "W", "W", "W", "W", "W", "W", "W", "W", "W", "W", "W", "W", "W", "W", "W", "W", "W", "W"], "positions_A": [[1.77, 5.395, 18.553], [1.918, 7.68, 19.973], [3.812, 6.592, 16.415], [-0.009, 8.779, 18.438], [-0.016, 10.992, 19.982], [2.014, 9.744, 15.476], [5.851, 5.394, 18.558], [5.716, 7.662, 19.985], [7.438, 6.593, 15.473], [3.819, 8.935, 18.557], [3.813, 10.985, 20.379], [5.799, 10.067, 15.46], [-0.001, -0.004, 14.092], [3.82, 2.201, 14.092], [-0.004, 4.406, 14.101], [2.569, 4.443, 13.206], [2.5, 0.002, 13.204], [-1.253, 2.163, 13.204], [1.272, 2.203, 12.314], [-2.544, 4.407, 12.314], [5.088, 0.0, 12.314], [7.632, 0.0, 11.392], [3.816, 2.203, 11.392], [0.0, 4.407, 11.392], [2.544, 4.407, 10.421], [2.544, 0.0, 10.421], [-1.272, 2.203, 10.421], [1.272, 2.203, 9.54], [-2.544, 4.407, 9.54], [5.088, 0.0, 9.54], [7.632, 0.0, 8.502], [3.816, 2.203, 8.502], [0.0, 4.407, 8.502], [2.544, 4.407, 7.755], [2.544, 0.0, 7.755], [6.36, 2.203, 7.755], [1.272, 2.203, 7.016], [-2.544, 4.407, 7.016], [5.088, 0.0, 7.016]]}}, {"contact_thickness": "10 planes", "contact_strains": [-0.0143, -0.0143], "area_A2": 50.45, "weight": 0.5, "values": {"electron_barrier_eV": 0.75, "hole_barrier_eV": 0.685, "work_function_of_slab_underside_eV": 4.235, "vacuum_level_change_on_adding_sheet_eV": 1.589, "rigid_work_of_separation_J_per_m2": 6.023, "spacing_between_outer_planes_A": 1.494}, "largest_force_eV_per_A": 0.015, "structure_from_learned_potential": {"cell_A": [[7.632, 0.0, 0.0], [-3.816, 6.61, 0.0], [0.0, 0.0, 28.21]], "symbols": ["Sn", "Se", "Se", "Sn", "Se", "Se", "Sn", "Se", "Se", "Sn", "Se", "Se", "W", "W", "W", "W", "W", "W", "W", "W", "W", "W", "W", "W", "W", "W", "W", "W", "W", "W", "W", "W", "W", "W", "W", "W", "W", "W", "W", "W", "W", "W"], "positions_A": [[5.845, 0.964, 19.415], [5.742, 3.218, 20.842], [7.383, 2.19, 16.438], [3.839, 4.453, 19.398], [3.829, 6.529, 21.21], [5.829, 5.698, 16.428], [9.435, 0.971, 19.401], [9.561, 3.248, 20.823], [11.449, 2.106, 17.354], [7.638, 4.34, 19.276], [7.622, 6.549, 20.833], [9.677, 5.28, 16.443], [-0.002, 0.001, 15.048], [3.815, 2.202, 15.018], [0.003, 4.406, 15.034], [2.557, 4.385, 14.118], [2.558, 0.024, 14.118], [-1.297, 2.203, 14.117], [1.272, 2.203, 13.264], [-2.544, 4.407, 13.264], [5.088, 0.0, 13.264], [7.632, 0.0, 12.33], [3.816, 2.203, 12.33], [0.0, 4.407, 12.33], [2.544, 4.407, 11.381], [2.544, 0.0, 11.381], [-1.272, 2.203, 11.381], [1.272, 2.203, 10.468], [-2.544, 4.407, 10.468], [5.088, 0.0, 10.468], [7.632, 0.0, 9.53], [3.816, 2.203, 9.53], [0.0, 4.407, 9.53], [2.544, 4.407, 8.562], [2.544, 0.0, 8.562], [6.36, 2.203, 8.562], [1.272, 2.203, 7.743], [-2.544, 4.407, 7.743], [5.088, 0.0, 7.743], [7.632, 0.0, 7.0], [3.816, 2.203, 7.0], [0.0, 4.407, 7.0]]}, "structure_after_dft": {"cell_A": [[7.632, 0.0, 0.0], [-3.816, 6.61, 0.0], [0.0, 0.0, 28.21]], "symbols": ["Sn", "Se", "Se", "Sn", "Se", "Se", "Sn", "Se", "Se", "Sn", "Se", "Se", "W", "W", "W", "W", "W", "W", "W", "W", "W", "W", "W", "W", "W", "W", "W", "W", "W", "W", "W", "W", "W", "W", "W", "W", "W", "W", "W", "W", "W", "W"], "positions_A": [[6.072, 0.688, 19.478], [5.884, 2.914, 20.961], [8.064, 2.148, 16.044], [4.051, 4.184, 19.441], [4.019, 6.234, 21.262], [5.558, 5.138, 16.064], [9.577, 0.626, 19.381], [9.716, 2.926, 20.775], [11.663, 1.832, 17.363], [7.73, 3.985, 19.3], [7.81, 6.222, 20.801], [9.717, 5.209, 16.478], [-0.106, -0.046, 14.962], [3.852, 2.143, 15.058], [0.08, 4.471, 14.961], [2.578, 4.344, 14.112], [2.587, 0.051, 14.153], [-1.335, 2.191, 14.153], [1.272, 2.203, 13.3], [-2.544, 4.407, 13.3], [5.088, 0.0, 13.3], [7.632, 0.0, 12.327], [3.816, 2.203, 12.327], [0.0, 4.407, 12.327], [2.544, 4.407, 11.41], [2.544, 0.0, 11.41], [-1.272, 2.203, 11.41], [1.272, 2.203, 10.448], [-2.544, 4.407, 10.448], [5.088, 0.0, 10.448], [7.632, 0.0, 9.577], [3.816, 2.203, 9.577], [0.0, 4.407, 9.577], [2.544, 4.407, 8.501], [2.544, 0.0, 8.501], [6.36, 2.203, 8.501], [1.272, 2.203, 7.788], [-2.544, 4.407, 7.788], [5.088, 0.0, 7.788], [7.632, 0.0, 7.057], [3.816, 2.203, 7.057], [0.0, 4.407, 7.057]]}}], "notes_on_the_results": {"notes": ["in the first cell, the atoms of the sheet's lowest plane lie from 1.37 to 2.32 Å over the contact's top plane, and the barriers are means over places that differ by up to 0.04 eV", "in the second cell, the atoms of the sheet's lowest plane lie from 1.05 to 2.37 Å over the contact's top plane, and the barriers are means over places that differ by up to 0.08 eV", "a bond in the sheet has changed by over 10%, so the barriers only say where the free sheet's edges would lie"]}, "run_times": ["starting structure from the learned potential PET-MAD, 2 runs (39 to 42 atoms): 39 to 70 s each on 16 vCPUs (AMD EPYC, Intel Xeon).", "r²SCAN+rVV10 relaxation in our DFT code, 2 runs (39 to 42 atoms): 154 to 1,721 s each on 16 vCPUs (AMD EPYC, Intel Xeon).", "r²SCAN+rVV10 single point in our DFT code, 2 runs (39 to 42 atoms): 79 to 119 s each on 16 vCPUs (AMD EPYC).", "r²SCAN+rVV10 single points on the whole and its two parts in our DFT code, 2 runs (39 to 42 atoms): 143 to 183 s each on 16 vCPUs (AMD EPYC)."]}